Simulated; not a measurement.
{"series": "Capture at the (+1/0) level of F_N in wurtzite GaN, alone and with a neighbouring defect", "what_changes": "the neighbour", "about": "These values are gathered from the members' own records, and the series may have further members that aren't given here. A pair of members is compared in the methods that have both. The methods disagree on it if two put it in opposite orders, each by more than any stated margin, and it's otherwise too close to tell if one is within that margin. Signs are counted likewise. A percentage is null where the mean size is within the margin. Agreement between methods doesn't show that they're right.", "quantities": [{"quantity": "the level above the valence band, in eV", "methods_and_checks": ["DFT, in supercells of 120 to 224 sites, with the screened hybrid HSE06, r²SCAN with 1/ε∞ of exact exchange (DD-r²SCAN), the middle-range hybrid HISS and plain r²SCAN. Each has its own band edges and its own curves, along the line between the two charges' minima. A small v is a vacancy. HSE06's levels passed their lab check, missing 55 measured ones, mostly in Si, Ge and GaN, by 0.13 eV on average (10% of the gap), while HISS's and r²SCAN's failed it. HSE06's differences within a host missed by 0.14 eV, nearly their own mean size, its only three in oxides were about 0.4 eV too shallow, and no gate oxide or silicon nitride was checked."], "members": [{"member": "F_N", "note": "+1 is never the stable charge.", "HSE06": 2.48, "DD-r²SCAN": 2.75, "HISS": 2.97, "r²SCAN": 1.91}, {"member": "F_N–v_Ga", "note": "Its own record has further notes.", "HSE06": 1.11, "DD-r²SCAN": 1.4, "HISS": 1.55, "r²SCAN": 0.66}, {"member": "F_N–Li_Ga", "note": "It's outside the gap in r²SCAN.", "HSE06": 0.32, "HISS": 0.73, "r²SCAN": -0.06}, {"member": "Al_Ga–F_N", "note": "+1 is never the stable charge.", "HSE06": 2.35, "DD-r²SCAN": 2.61, "HISS": 2.82, "r²SCAN": 1.78}, {"member": "F_N–P_N", "note": "+1 is never the stable charge.", "HSE06": 2.01, "DD-r²SCAN": 2.26, "HISS": 2.43, "r²SCAN": 1.46}, {"member": "F_N–Sc_Ga", "note": "+1 is never the stable charge. Its own record has further notes. In F_N–Sc_Ga(0), F has left its site.", "HSE06": 2.43, "DD-r²SCAN": 2.71, "HISS": 2.92, "r²SCAN": 1.86}, {"member": "As_N–F_N", "note": "+1 is never the stable charge.", "HSE06": 1.96, "DD-r²SCAN": 2.21, "HISS": 2.37}, {"member": "F_N–In_Ga", "note": "+1 is never the stable charge. Its own record has further notes. In F_N–In_Ga(0), F has left its site.", "HSE06": 2.2, "DD-r²SCAN": 2.43, "HISS": 2.64, "r²SCAN": 1.62}]}, {"quantity": "the mean of the two charges' relaxation energies, in eV", "methods_and_checks": ["DFT, in supercells of 120 to 224 sites, with the screened hybrid HSE06, r²SCAN with 1/ε∞ of exact exchange (DD-r²SCAN), the middle-range hybrid HISS and plain r²SCAN. Each has its own band edges and its own curves, along the line between the two charges' minima. A small v is a vacancy. These missed their lab check: 20 in HSE06, mostly in GaN, were too large by 0.17 eV on average (53% of their mean), as an offset and not a factor, though changes within a host were good to 28%."], "members": [{"member": "F_N", "note": "+1 is never the stable charge.", "HSE06": 1.09, "HISS": 1.25}, {"member": "F_N–v_Ga", "note": "Its own record has further notes.", "HSE06": 0.54, "HISS": 0.73, "r²SCAN": 0.37}, {"member": "F_N–Li_Ga", "note": "HSE06's, DD-r²SCAN's and r²SCAN's rest on an extended curve.", "HSE06": 0.7, "HISS": 0.9}, {"member": "Al_Ga–F_N", "note": "+1 is never the stable charge.", "HSE06": 1.07, "DD-r²SCAN": 1.12, "r²SCAN": 0.98}, {"member": "F_N–P_N", "note": "+1 is never the stable charge.", "HSE06": 1.03, "DD-r²SCAN": 1.07, "HISS": 1.17, "r²SCAN": 0.94}, {"member": "F_N–Sc_Ga", "note": "+1 is never the stable charge. Its own record has further notes. In F_N–Sc_Ga(0), F has left its site.", "HSE06": 1.12, "DD-r²SCAN": 1.11, "HISS": 1.1, "r²SCAN": 1.04}, {"member": "As_N–F_N", "note": "+1 is never the stable charge.", "DD-r²SCAN": 1.04, "HISS": 1.15, "r²SCAN": 0.91}, {"member": "F_N–In_Ga", "note": "+1 is never the stable charge. Its own record has further notes. In F_N–In_Ga(0), F has left its site.", "HSE06": 0.98, "DD-r²SCAN": 1.01, "HISS": 1.1, "r²SCAN": 0.9}]}, {"quantity": "the classical barrier to capturing an electron, in eV, where the level is in the gap and the curves give one under 2.5", "methods_and_checks": ["DFT, in supercells of 120 to 224 sites, with the screened hybrid HSE06, r²SCAN with 1/ε∞ of exact exchange (DD-r²SCAN), the middle-range hybrid HISS and plain r²SCAN. Each has its own band edges and its own curves, along the line between the two charges' minima. A small v is a vacancy. These missed their lab check: half of 16 in HSE06 were 0.12 to 2.3 eV where the measured activation energy is under 0.09, so a high one doesn't show that the real capture is slow."], "members": [{"member": "F_N", "note": "+1 is never the stable charge.", "HSE06": 0.02, "DD-r²SCAN": 0.0, "HISS": 0.0, "r²SCAN": 0.08}, {"member": "F_N–v_Ga", "note": "Its own record has further notes. HSE06's is 1.0 to 2.0, by where the extension begins. DD-r²SCAN's, HISS's and r²SCAN's rest on an extended curve. In HSE06 the range of the electron's barrier includes an extension from a point at which two orbitals seem to mix, which tends to be too high."}, {"member": "F_N–Li_Ga"}, {"member": "Al_Ga–F_N", "note": "+1 is never the stable charge. DD-r²SCAN's rests on an extended curve.", "HSE06": 0.01, "DD-r²SCAN": 0.0, "HISS": 0.0, "r²SCAN": 0.04}, {"member": "F_N–P_N", "note": "+1 is never the stable charge.", "HSE06": 0.01, "DD-r²SCAN": 0.03, "HISS": 0.05, "r²SCAN": 0.0}, {"member": "F_N–Sc_Ga", "note": "+1 is never the stable charge. Its own record has further notes. In F_N–Sc_Ga(0), F has left its site.", "HSE06": 0.01, "DD-r²SCAN": 0.0, "HISS": 0.0, "r²SCAN": 0.06}, {"member": "As_N–F_N", "note": "+1 is never the stable charge.", "HSE06": 0.01, "DD-r²SCAN": 0.04, "HISS": 0.06, "r²SCAN": 0.0}, {"member": "F_N–In_Ga", "note": "+1 is never the stable charge. Its own record has further notes. In F_N–In_Ga(0), F has left its site. HSE06's rests on an extended curve.", "HSE06": 0.0, "DD-r²SCAN": 0.05, "HISS": 0.07, "r²SCAN": 0.0}]}, {"quantity": "the classical barrier to capturing a hole, in eV, where the level is in the gap and the curves give one under 2.5", "methods_and_checks": ["DFT, in supercells of 120 to 224 sites, with the screened hybrid HSE06, r²SCAN with 1/ε∞ of exact exchange (DD-r²SCAN), the middle-range hybrid HISS and plain r²SCAN. Each has its own band edges and its own curves, along the line between the two charges' minima. A small v is a vacancy. These missed their lab check: half of 16 in HSE06 were 0.12 to 2.3 eV where the measured activation energy is under 0.09, so a high one doesn't show that the real capture is slow."], "members": [{"member": "F_N", "note": "+1 is never the stable charge."}, {"member": "F_N–v_Ga", "note": "Its own record has further notes. HISS's rests on an extended curve. In HSE06 the carrier moves to other atoms on the way to the valence band, and the curves follow it.", "r²SCAN": 0.06}, {"member": "F_N–Li_Ga", "note": "HSE06's and DD-r²SCAN's rest on an extended curve.", "HSE06": 0.04, "DD-r²SCAN": 0.0, "HISS": 0.0}, {"member": "Al_Ga–F_N", "note": "+1 is never the stable charge."}, {"member": "F_N–P_N", "note": "+1 is never the stable charge. HSE06's and DD-r²SCAN's rest on an extended curve."}, {"member": "F_N–Sc_Ga", "note": "+1 is never the stable charge. Its own record has further notes. In F_N–Sc_Ga(0), F has left its site. HSE06's rests on an extended curve."}, {"member": "As_N–F_N", "note": "+1 is never the stable charge. HSE06's, DD-r²SCAN's, HISS's and r²SCAN's rest on an extended curve."}, {"member": "F_N–In_Ga", "note": "+1 is never the stable charge. Its own record has further notes. In F_N–In_Ga(0), F has left its site."}]}]}